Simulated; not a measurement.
{"property": "adsorption energy", "adsorbate": "NO", "adsorbate_name": "nitric oxide", "adsorbate_formula": "NO", "surface": "bare Mo(110)", "series": ["Adsorption of light diatomic gases on bare Mo(110), changing the molecule", "Adsorption of NO on the close-packed faces of bare metals, changing the metal", "Adsorption of NO on the metals, nitrides and oxides that meet in selective deposition, changing the surface"], "definition": "The energy of the slab with one adsorbate, less those of the relaxed clean slab and the free adsorbate, so that a negative one means binding. It has no zero-point, thermal or spin–orbit term.", "method": "Plane-wave PAW DFT, with a dipole correction and Gaussian smearing of 0.2 eV, extrapolated to none. r²SCAN+rVV10 relaxed the slabs at a cutoff of 570 eV with a Γ-centred 3×3 mesh. rev-vdW-DF2, vdW-DF2 and RPBE each relaxed the lowest structure and its references again, with no search of its own (so a looser form may be lower in it) and with the slab scaled to its own lattice, at 510 eV (570 for vdW-DF2). The free adsorbate is in a box, at Γ with 0.01 eV of smearing. The DFT code's cutoffs are the middle of a smooth edge, and its single points have its search for lower electronic states. The slab's runs have no spin, and that with the adsorbate was tested for a magnetic state.", "slab": "The slab was cut from the bulk crystal, with 4 atomic layers. The lowest 2 are held at the bulk's places. Its cell has 64 Mo, and one adsorbate on one side, which is 0.89 per nm².", "search": "The learned potential PET-MAD with D3 and another learned potential proposed poses from 208 starts and 24 further moves. DFT took a few steps in 10 trials, and went on to relax 3. The search was for the whole molecule, and didn't look for its reactions, whose products may lie much lower. Starts were put in contact, so a barrier may lie between the gas and a structure here.", "known_errors": "Against 21 measured energies of atoms, CH₃, CO and NO on late transition metals, most at a higher coverage than ours, r²SCAN+rVV10 failed our check. It missed them by 0.55 eV on average (23% of their mean), always binding too strongly, and changes between like cases by 0.14 eV (38%). The other methods' errors in the energies were 20% in rev-vdW-DF2, 8% in vdW-DF2 and 8% in RPBE. For CO and NO alone r²SCAN+rVV10's error was 51%, and it put CO on another site on 4 of 5 metals where it is measured on top. Against the RPA on its own structures, on Cu, Ru, Mo and TiN, r²SCAN+rVV10 bound molecules more strongly by 0.42 eV on average (44%, in 38 cases), and atoms and radicals by 0.45 eV (12%, in 17). rev-vdW-DF2 did so by 21% and 13%. In 70 random cases, two searches that were at least as thorough as this one differed by over 0.05 eV in five (by up to 1.2 eV, or about 50%), and in a sixth only one of them found a minimum with the molecule whole. So a lower structure is missed in a few per cent or more. In 25 cases, 1.3 to 2 times the area moved the energy by 0.02 eV on average (1%), and 0.19 at most. On ten metallic faces two more held layers moved CO's and O's energies by 0.06 eV on average (2%), and by 0.13 at most.", "adsorption_energy_eV": {"r²SCAN+rVV10": -3.96, "rev-vdW-DF2": -3.83, "vdW-DF2": null, "RPBE": -3.01}, "why_null": {"vdW-DF2": "It didn't keep this form in that functional. It is split into N (bonded to the surface's Mo) and O (bonded to the surface's Mo). Within the adsorbate 1 N–O bond opened."}, "agreement": "The 3 functionals agree on the sign. They span 0.95 eV, or 24% of r²SCAN+rVV10's value.", "log10_of_the_desorption_rate_per_s": {"about": "Only an estimate, which takes the binding energy for the barrier. Its prefactor of 1e15 per second is assumed, and could be off by two or three powers of ten. Each 0.1 eV of error in the energy is about another, and r²SCAN+rVV10 mostly binds too strongly, so the true rate is probably higher, and may lie outside the range. A reaction may come first.", "150 °C": {"r²SCAN+rVV10": -32, "range_over_the_functionals": [-32, -21]}, "300 °C": {"r²SCAN+rVV10": -20, "range_over_the_functionals": [-20, -11]}}, "in_r²SCAN+rVV10": {"geometry": {"about": "A bond here is a distance within 0.4 Å of the sum of two covalent radii, or 0.3 Å with H.", "binding": "Its N is bonded to 3 Mo of the surface; its O is bonded to 2 Mo of the surface.", "bonds_to_the_surface": {"adsorbate N to surface Mo": {"ang": [1.98, 2.14, 2.21], "bond_index_ICOBI": [0.77, 0.49, 0.36]}, "adsorbate O to surface Mo": {"ang": [2.05, 2.24], "bond_index_ICOBI": [0.44, 0.34]}}, "height_of_its_lowest_N_over_the_outermost_Mo_ang": 1.23, "its_most_changed_bonds_free_and_adsorbed_ang": {"N–O": [[1.146, 1.454]]}, "largest_move_in_the_slab_but_for_H_ang": {"Mo": 0.12}, "shortest_distance_to_its_periodic_images_ang": 9.5}, "parts_of_the_energy_eV": {"straining_the_slab": 0.24, "straining_the_adsorbate": 2.49, "joining_the_two_in_those_shapes": -6.69}, "rVV10's_term_within_the_whole_eV": -0.2, "bader_charges_e": {"net_on_the_adsorbate's_atoms": -1.47, "at_its_closest_bonds_before_and_after": {"adsorbate N": [0.45, -0.76], "adsorbate O": [-0.45, -0.71], "surface Mo": [-0.07, 0.32]}}, "dipole_of_the_free_adsorbate_debye": 0.18, "work_function_clean_and_covered_eV": [4.74, 4.86], "d_band_centre_of_the_clean_site_from_the_fermi_level_eV": {"Mo": -0.22}, "moments_muB": {"free_adsorbate": 1.0, "clean_slab": 0.0, "slab_with_the_adsorbate": 0.0, "of_which_on_the_adsorbate_by_hirshfeld": 0.0}, "vibrations": {"about": "Harmonic and unscaled. The slab is fixed but for atoms bonded to the adsorbate (unless 6.5 or more times as heavy as their partner), so some modes are partly the slab's. The zero-point change is with all of it fixed. The adsorbed list has only modes with over 12% of their kinetic energy on the adsorbate. Modes against the surface are rough, and those under 100 cm⁻¹ aren't listed.", "free_per_cm": [1957], "adsorbed_per_cm": [729, 533, 434, 364, 284, 216, 147], "change_of_zero_point_energy_on_adsorption_eV": 0.03}, "other_relaxed_structures": [{"binding": "Its N is bonded to 3 Mo of the surface; its O is bonded to 1 Mo of the surface.", "closest_bonds": ["adsorbate N to surface Mo, 2.06 Å", "adsorbate N to surface Mo, 2.06 Å"], "energy_from_the_same_zero_eV": -3.39}], "structure": {"about": "In Å, from the slab's nearest atom, with z along the outward normal.", "cell_ang": [[10.891, 0.0, 0.0], [-3.63, 10.268, 0.0], [0.0, 0.0, 24.0]], "adsorbate": ["N -1.23 -0.96 1.23", "O -0.71 -2.26 1.63"], "nearest_atoms_of_the_slab": ["Mo 0.00 0.00 0.00", "Mo -1.93 -2.67 0.03", "Mo -2.82 -0.09 0.09", "Mo 0.86 -2.69 0.09", "Mo -0.97 -1.37 -2.15", "Mo -0.97 -5.26 -0.03", "Mo -0.97 2.51 -0.03", "Mo -4.59 -2.66 -0.02", "Mo -1.86 1.20 -2.13", "Mo 1.72 -5.18 -0.01"]}}, "as_the_other_functionals_relaxed_it": {"rev-vdW-DF2": {"lattice_longer_by_percent": 0.1, "bond_from_its_N_to_Mo_ang": 1.99}, "RPBE": {"lattice_longer_by_percent": 1.0, "bond_from_its_N_to_Mo_ang": 2.0}}, "orbital_levels_from_the_vacuum_eV": {"about": "An empty level within 1.2 eV of the vacuum is left out.", "r²SCAN+rVV10": {"free_adsorbate": {"highest_filled": -4.91, "lowest_empty": -3.91}}}, "runs_below": "They are those on the slab with its adsorbate, and any that ran out of memory. The references' had like inputs, and are left out with their warnings. The first steps were stopped after six on purpose, which the DFT code can call a failure.", "run_times": ["relaxations with a learned potential, and not DFT (66 atoms): 17 s on one shared H100.", "search for poses with the learned potential PET-MAD-S 1.6.0 and D3 (66 atoms): 615 s on 16 vCPUs (AMD EPYC).", "r²SCAN+rVV10 first steps from several poses in the DFT code, 3 runs (66 atoms): 704 to 2,133 s each on 16 vCPUs (AMD EPYC).", "r²SCAN+rVV10 relaxation, 3 runs (66 atoms): 295 to 424 s each on 16 vCPUs (AMD EPYC).", "r²SCAN+rVV10 forces at displaced structures, for vibrations, in the DFT code (66 atoms): 2,180 s on 16 vCPUs (AMD EPYC).", "r²SCAN+rVV10 single point (66 atoms): 982 s on 16 vCPUs (AMD EPYC).", "r²SCAN+rVV10 single point (66 atoms): 394 s on 8 vCPUs (AMD EPYC).", "rev-vdW-DF2 relaxation (66 atoms): 192 s on 8 vCPUs (AMD EPYC).", "rev-vdW-DF2 single point (66 atoms): 112 s on 8 vCPUs (AMD EPYC).", "vdW-DF2 relaxation (66 atoms): 601 s on 8 vCPUs (AMD EPYC).", "vdW-DF2 single point (66 atoms): 181 s on 8 vCPUs (AMD EPYC).", "RPBE relaxation (66 atoms): 209 s on 8 vCPUs (AMD EPYC).", "RPBE single point (66 atoms): 86 s on 8 vCPUs (AMD EPYC)."]}